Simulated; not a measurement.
{"formula": "MoO2", "space_group": "P4_2/mnm", "property": "thermal expansion", "method": {"name": "the quasi-harmonic approximation to first order (Grüneisen's relation), by finite displacements in r²SCAN+U", "program": "The DFT code for the forces and stresses, with our own scripts for the phonons and their sums", "known_error": "In our test of r²SCAN on 24 metals, mostly elements, the mean coefficient near 300 K was typically 10% from the measured one, and nine in ten were within 27%, while along an axis r²SCAN and PBEsol differed by up to 7 × 10⁻⁶/K in seven metals, and by 17 in a layered one."}, "notes": ["The phonons are frozen waves at 3 special wavevectors, in supercells of up to 24 atoms, with the crystal pulled and pushed by up to 0.8%.", "The modes and the stiffness are kept as at 0 K, so above 300 K a real crystal's coefficient usually rises further than these do.", "The full quasi-harmonic approximation, which lets the crystal soften as it swells and here, as a simplification, takes each frequency as a straight line in the strain, is no surer than the first order.", "The listed modes are at the volume of 0 K, and their Grüneisen parameters are for pressure from all sides. A single mode's is less sure than a group's, above all at a low frequency.", "In a metal the axes are much less sure than their mean.", "Left out are defects, melting and other changes of phase, and any anharmonicity beyond the modes' shift with strain.", "The spins are held in their order of 0 K at every temperature, so the change of volume as that order is lost, as in Invar, is left out too, as is their heat capacity.", "Heat's excitation of an ion's low-lying d or f levels isn't calculated, so where such levels are unequally filled the axes can be far off.", "In our test of r²SCAN on magnetic metals, the mean coefficient was 1% too high for Fe, 18% too high for Co, 19% too low for Ni (against values from memory), and 2.4 times the measured one for Cr, which is near its Néel point.", "A mean coefficient is over the directions, and at one temperature unless a range is named. The bulk moduli are Reuss's bound. Those at 0 and 300 K are the static lattice's at those temperatures' volumes, so they have only the softening that comes from swelling. The modes are grouped by frequency, and their Grüneisen parameters are weighted by heat capacity. Those, the thermal pressures and any compliances are at the volume of 0 K with zero-point motion, and the mean coefficient is the thermal pressure over three times the modulus there.", "Wavevectors q are in the reciprocal axes of the conventional cell.", "The remaining notes are on the crystal's structure and ground state.", "r²SCAN+U can choose the wrong magnetic order, or give one to a crystal that really has none."], "caution": "Some of these results are doubtful; see the notes after them.", "values": {"mean_linear_expansion_at_300_K_1e-6_per_K": 4.1, "expansion_by_axis_at_300_K_1e-6_per_K": {"a": 4.4, "b": 4.4, "c": 3.3}, "thermal_pressure_by_axis_at_300_K_MPa_per_K": {"a": 2.8, "b": 2.8, "c": 3.1}, "compliances_at_0_K_per_TPa": {"S11 + S12": 2.66, "S13": -0.99, "S33": 2.86}, "mean_linear_expansion_by_temperature_1e-6_per_K": {"100 K": null, "200 K": 2.7, "300 K": 4.1, "400 K": 4.8, "500 K": 5.2, "700 K": 5.6, "1000 K": 5.8, "1300 K": 5.9}, "mean_linear_expansion_from_300_to_1000_K_1e-6_per_K": 5.3, "fully_quasi_harmonic_expansion_at_300_K_1e-6_per_K": 4.1, "mean_gruneisen_parameter_at_300_K": 1.05, "mean_frequency_by_third_of_the_modes_cm-1": {"lowest": 197, "middle": 374, "highest": 525}, "gruneisen_parameter_by_third_of_the_modes": {"lowest": 0.5, "middle": 0.8, "highest": 2.2}, "part_of_mean_expansion_by_third_of_the_modes_1e-6_per_K": {"lowest": 0.8, "middle": 1.0, "highest": 2.2}, "thermal_pressure_at_300_K_MPa_per_K": 2.9, "zero_point_swelling_percent_of_volume": 0.59, "volume_at_300_K_Å3_per_atom": 11.65, "density_at_300_K_g_per_cm3": 6.08, "static_bulk_modulus_GPa": 242, "bulk_modulus_at_0_K_GPa": 236, "bulk_modulus_at_300_K_GPa": 235, "heat_capacity_at_constant_pressure_at_300_K_J_per_K_mol_atoms": 19.3, "specific_heat_at_300_K_J_per_g_K": 0.452, "electrons_part_of_heat_capacity_J_per_K_mol_atoms": 0.1, "calculated_wavevectors": [{"at": "q = (1/4, 1/4, 0)", "percent_of_zone": 25.0, "modes_as_cm-1_and_gruneisen_parameter": [[58, -2.4], [95, 0.7], [162, 0.9], [188, 1.55], [207, -1.28], [227, 1.04], [300, 0.42], [322, -0.13], [404, 0.19], [405, 2.48], [409, 0.59], [431, 2.12], [463, 1.94], [501, 1.73], [505, 2.65], [531, 2.25], [553, 2.49], [604, 2.34]]}, {"at": "q = (1/4, 1/4, 1/4)", "percent_of_zone": 50.0, "modes_as_cm-1_and_gruneisen_parameter": [[118, -0.1], [155, 0.9], [197, 0.85], [228, -0.11], [250, 1.44], [282, 1.3], [288, 0.2], [315, -0.25], [341, 0.46], [365, 0.62], [444, 1.76], [454, 1.73], [484, 1.7], [500, 2.09], [506, 2.58], [510, 2.25], [552, 2.42], [594, 2.29]]}, {"at": "q = (1/4, 1/4, 1/2)", "percent_of_zone": 25.0, "modes_as_cm-1_and_gruneisen_parameter": [[178, -0.12], [185, 0.41], [189, 1.56], [215, 1.33], [286, 0.18], [297, -0.02], [326, -0.39], [328, 1.7], [343, -0.17], [358, 1.55], [458, 1.31], [469, 1.39], [483, 2.09], [483, 1.53], [490, 3.17], [502, 2.4], [585, 2.27], [587, 2.13]]}]}, "measured": ["Measured on MoO2 (distorted rutile, P21/c): density 6.47 g/cm³.", "Measured on MoO2 (tugarinovite, P21/c): density 6.58 g/cm³ (calculated from X-ray cell).", "Measured on MoO2 (monoclinic (distorted rutile), P21/c): density 6.5 g/cm³.", "Measured on MoO2 (P21/c): heat capacity 56 J/(mol K) (298 K).", "Measured on MoO2 (P21/c): heat capacity 56 J/(mol K), or 18.7 J/(K·mol of atoms) (298 K).", "Measured: volume 11.02 Å³/atom (diffraction)."], "structure": {"cell": {"a": 4.655, "c": 3.201}, "sites": [["Mo", "2a", 0, 0, 0], ["O", "4f", 0.3033, 0.3033, 0]], "relaxed_in": "r²SCAN+U (U = 2.7 eV on Mo)", "starting_structure": "a calculated one from the Materials Project"}, "ground_state": {"method": "r²SCAN+U", "program": "dft", "energy_above_hull_meV_per_atom": 0, "magnetic_order": "ferromagnetic"}, "notes_on_the_results": {"notes": ["As a check, another set that samples the zone more coarsely (3 special wavevectors, in supercells of up to 24 atoms) gives a mean coefficient of 4.4 × 10⁻⁶/K and a mean Grüneisen parameter of 1.15. Along an axis the two sets' coefficients differ by up to 0.5 × 10⁻⁶/K. Both sets were chosen by the learned potential PET-OMat, which gives 5.5 × 10⁻⁶/K for the mean coefficient, on a structure that the potential relaxed and DFT didn't.", "At 100 K these wavevectors give a mean coefficient of 0.6 × 10⁻⁶/K, which may be far off and isn't counted as a result, since they stand poorly for the lowest modes.", "In the coarser set of wavevectors, the Grüneisen parameters of the groups of modes differ by up to 0.33, and their mean frequencies by up to 4%.", "Modes with a negative Grüneisen parameter cancel 8% of what the rest adds to the mean coefficient. In the coarser set that share is 2%.", "In DFT the crystal has no imaginary mode at the wavevectors that were calculated for these numbers, near the volume that zero-point motion gives it. The electrons are smeared by 0.25 eV, which can hide an instability that comes from states near the Fermi level. The crystal is stable throughout the zone in the learned potential PET-OMat, on a structure that the potential relaxed and DFT didn't.", "A separate calculation of its harmonic spectrum, by frozen waves, found no imaginary mode at its own wavevectors.", "The remaining notes are on the crystal's structure and ground state.", "Learned potentials relaxed some other structures of this formula and put them higher, and DFT didn't calculate them, so one may still be lower.", "The crystal comes out as a metal with its U, which suits insulators: a U favours moments, and an order of charges or orbitals that would open a gap can be missed.", "A U works against bonds between atoms of Mo or W, and favours moments in their place: in our tests with r²SCAN, it removed the pairs of MoO₂'s measured structure, and took the real La₂Mo₂O₇ from 9 to 67 meV per atom above the hull. Here such atoms have moments and lie near enough to bond, so those moments, the structure and any gap may be false, and the crystal may seem more stable than it is."]}, "run_times": {"this_property": ["The learned potential PET-OMat, relaxation, and quasi-harmonic phonons in supercells (6-atom unit cell): 70 s on 4 vCPUs (AMD EPYC).", "r²SCAN+U single point, 12 runs (6 atoms, 1,296 k-points, spin-polarised): 12 to 28 s each on 4 vCPUs (AMD EPYC), summing to 3.7 min.", "r²SCAN+U single point, 84 runs (spin-polarised): from 13 s (12 atoms, 180 k-points) to 68 s (24 atoms, 120 k-points) on 16 vCPUs (AMD EPYC), summing to 52 min.", "Together these used 14 vCPU-hours."]}}